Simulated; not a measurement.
{"formula": "Mg6RhPd5", "space_group": "Cmmm", "property": "orbital make-up of the electronic states", "method": {"name": "r²SCAN, with Löwdin's projections of the states", "program": "our DFT code", "known_error": "In our tests on 61 crystals, our DFT code and VASP agreed within 0.05 eV on a centre and 1 point on a share nine times in ten, but another choice of orbitals often changes a share by 10 to 60% of itself, and typically moves a centre by 0.1 eV, or by 0.3 for an early metal's d and 0.7 for a metal's p."}, "notes": ["Our DFT code projects the states on free atoms' orbitals, made orthogonal by Löwdin's method, and our own script averages over energy, so counts and shares are approximate.", "A shell's centre is the mean energy of the middle 80% of its filled states, over all its element's atoms, and its marks are the means around their 10% and 90% points. Its count includes its share of the bonds, so a formally empty shell has one too.", "Energies are from the Fermi level, and states are counted down to −12 eV. A shell may have gaps between its marks, so its centre is a mean and needn't be a level. Weight in a distant band can pull a mark far out, and the centre too.", "Densities of states are of both spins, and are converged to about 5%, except beside narrow peaks and in dips. Those at the Fermi level are averaged over about 0.1 eV, so beside a steep edge they take in its tail."], "caution": "Some of these results are doubtful; see the notes after them.", "values": {"filled_shells": {"Rh 4d": {"electrons_per_atom": 8.9, "centre_eV": -2.15, "lower_mark_eV": -3.9, "upper_mark_eV": -1.3}, "Pd 4d": {"electrons_per_atom": 9.6, "centre_eV": -3.35, "lower_mark_eV": -4.5, "upper_mark_eV": -2.1}}, "states_at_the_fermi_level_per_eV_per_atom": 0.31, "mean_states_per_eV_per_atom_in_ranges_from_the_fermi_level": {"−1.5 to 0 eV": 0.3, "−0.3 to 0 eV": 0.26, "0 to 0.3 eV": 0.35, "0 to 1.5 eV": 0.33}, "shares_at_the_fermi_level_percent": {"Pd 4d": 23, "Rh 4d": 7, "the rest": 70}, "states_at_the_fermi_level_per_eV_per_atom_of_its_element": {"Rh 4d": 0.26, "Pd 4d": 0.17}}, "structure": {"cell": {"a": 4.424, "b": 13.27, "c": 6.312}, "sites": [["Mg", "4k", 0, 0, 0.2459], ["Mg", "8n", 0, 0.3351, 0.2478], ["Rh", "2b", 0.5, 0, 0], ["Pd", "2c", 0.5, 0, 0.5], ["Pd", "4i", 0, 0.1675, 0], ["Pd", "4j", 0, 0.1679, 0.5]], "relaxed_in": "r²SCAN", "starting_structure": "a calculated one from the Alexandria database"}, "ground_state": {"method": "r²SCAN", "program": "our DFT code", "energy_above_hull_meV_per_atom": 0, "magnetic_order": "none"}, "notes_on_the_results": {"notes": ["Within 1.5 eV of the Fermi level the density of states, per eV and atom and averaged over about 0.1 eV, is highest (0.71) at the lower end of that range. Within 1.5 eV of the Fermi level it is lowest (0.18) at −0.40 eV.", "The rest of the states lies in shells that aren't named, such as most elements' outer s, or in no orbital, as between the atoms. At the Fermi level it is so large that the named shells are a poor description. Most metals' empty p shells aren't projected on, so their neighbours' counts and shares take in part of that weight."]}, "run_times": {"this_property": ["Our DFT code, r²SCAN single point with density of states (12 atoms, 486 k-points, 2,816-point k-mesh for the density of states): 44 s on 16 vCPUs (AMD EPYC)."]}}